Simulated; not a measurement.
{"formula": "Nb2V3Mo2", "space_group": "R-3m", "property": "magnetic ground state among collinear orders", "method": {"name": "r²SCAN", "program": "dft", "known_error": "On metals of V to Ni other than oxides and halides in our tests, it told rightly whether a magnet has a net moment or is an antiferromagnet in 82 of 96, made strong magnets' net moments 14% too large on average, and gave moments to 13 of 22 that have no magnetic order. Its competing phases and elements may have used any of our builds. Put on one zero, their energies agreed within 0.13 meV per atom in nine of ten, but about one magnetic run in fifty ended in another state."}, "notes": ["The moments are spins alone, and a site's is that within a sphere whose radius is about 0.4 of its atom's shortest bond.", "A label such as V1 counts that element's sites, in the structure's order.", "Plain r²SCAN's moments in the antiferromagnetic metals that we tested were about right where the measured ones are large, but 1 to 2 μB too high where those are about 2 μB or less. Plain r²SCAN also gives moments, small or large, to many metals that have no magnetic order."], "caution": "Some of these results are doubtful; see the notes after them.", "structure": {"cell": {"a": 4.435, "c": 18.959}, "sites": [["Nb", "6c", 0, 0, 0.4267], ["V", "3a", 0, 0, 0], ["V", "6c", 0, 0, 0.146], ["Mo", "6c", 0, 0, 0.2838]], "relaxed_in": "r²SCAN", "starting_structure": "a calculated one from the Alexandria database"}, "values": {"magnetic_order": "antiferromagnetic", "kind_of_order_is_decided_in_this_method": false, "net_moment_μB_per_formula_unit": 0.0, "site_moments_μB": {"Nb": [0.04, -0.04], "V1": [0.47, -0.47], "V2": [0.84, -0.84], "Mo": [0.13, -0.13]}, "list_of_orders": [{"order": "the ground state's order (spins opposed in 2/3 of the V2–V2 pairs at 2.66 Å, all of the V1–V2 pairs at 2.79 Å and none of the V2–V2 pairs at 5.58 Å)", "energy_meV_per_magnetic_atom": -1.1}, {"order": "parallel spins (0.5 μB on only 2/3 of the V)", "energy_meV_per_magnetic_atom": 0}, {"order": "spins opposed in none of the V2–V2 pairs at 2.66 Å and all at 5.58 Å (0.6 μB on only 2/3 of the V)", "energy_meV_per_magnetic_atom": 0.7}, {"order": "spins opposed in all of the V2–V2 pairs at 2.66 Å and none at 5.58 Å (0.3 μB on only 2/3 of the V)", "energy_meV_per_magnetic_atom": 10.3}]}, "ground_state": {"method": "r²SCAN", "program": "dft", "energy_above_hull_meV_per_atom": 67}, "notes_on_the_results": {"notes": ["By their coarse meshes of k-points, the list's energies can be several meV off.", "The magnetic order is undecided, since the lowest states are too close to rank with confidence. One of them has a net moment of 1.4 μB per formula unit, and the values are for another. Spins are opposed in 2/3 of the V2–V2 pairs at 2.68 Å and in all of the V1–V2 pairs at 2.77 Å. The spins form alternating (012) layers, 1.0 to 1.5 Å apart. DFT often gives a metal weak moments that the real one lacks, so this one's may not be real.", "This is the lowest state found from ten collinear starts. The list's distances and energies, per V, are from rougher runs with fewer k-points, on the structure relaxed from parallel spins. With the two compared states relaxed and with the full k-points, this state lies 2.1 meV per V below parallel spins. The list leaves out further states, from +5.1 up.", "In its magnetic order, a distortion strains the crystal by up to 1.3%, which is averaged out in the structure that is given."]}}